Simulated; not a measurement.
{"formula": "BaV2O5(SeO3)", "space_group": "Pnma", "property": "elastic stiffness", "method": {"name": "r²SCAN, from the stresses under small strains with the atoms relaxed, at 0 K", "program": "dft", "known_error": "In our tests of r²SCAN on semiconductors and insulators without moments, the bulk modulus was typically 6% from the measured one (167 crystals), and the shear modulus 4%, mostly too high (57)."}, "notes": ["The remaining notes are on the crystal's structure and ground state.", "In our tests on thirteen oxides of pentavalent V, the gap in r²SCAN was from 13% narrower than the measured one to 30% wider, and more often wider."], "caution": "Some of these results are doubtful; see the notes after them.", "structure": {"cell": {"a": 14.051, "b": 5.366, "c": 9.02}, "sites": [["Ba", "4c", 0.0784, 0.25, 0.199], ["V", "4c", 0.2868, 0.25, 0.4404], ["V", "4c", 0.3391, 0.25, 0.0313], ["Se", "4c", 0.1021, 0.25, 0.7798], ["O", "4c", 0.2754, 0.25, 0.1878], ["O", "4c", 0.3043, 0.25, 0.614], ["O", "4c", 0.451, 0.25, 0.079], ["O", "4c", 0.4851, 0.25, 0.7373], ["O", "8d", 0.112, 0.0041, 0.9061], ["O", "8d", 0.1932, 0.0133, 0.4226]], "relaxed_in": "r²SCAN", "starting_structure": "a measured one from the Crystallography Open Database"}, "values": {"bulk_modulus_GPa": null, "shear_modulus_GPa": null, "young_modulus_GPa": null, "poisson_ratio": null, "elastically_stable": null, "elastic_constants_GPa": null, "density_g_per_cm3": 4.36}, "ground_state": {"method": "r²SCAN", "program": "dft", "energy_above_hull_meV_per_atom": 0, "magnetic_order": "none"}, "notes_on_the_results": {"notes": ["A strain of about 1% moves atoms by up to 0.22 Å, too far for the stresses to be taken as linear in it, so there are no reliable elastic constants. The crystal is very soft along that motion, or unstable. Atoms of the site O5, counting that element's sites in the structure's order, move furthest, one of them roughly along [111], under the strain ε₃ = +1%, ε₆ = −1.5% (x along a and y in the plane of a and b).", "A linear fit to the stresses all the same gives, in GPa, C₁₁ = 60.6, C₁₂ = 32.3, C₁₃ = 21.0, C₂₂ = 166, C₂₃ = 45.1, C₃₃ = 67.2, C₄₄ = 24.3, C₅₅ = 23.9, C₆₆ = 15.9 (atoms relaxed under strains of about 1%, x along a and y in the plane of a and b). Hill's mean of those gives a bulk modulus of 48.3 GPa and a shear modulus of 24.1 GPa. These numbers may be far off, and don't count as results."]}, "run_times": {"this_property": ["r²SCAN relaxation in a fixed cell for the elastic constants, 6 runs (48 atoms, 30 k-points): from 53 s (9 steps) to 1.8 min (11 steps) on 16 vCPUs (AMD EPYC), summing to 7.7 min."]}}